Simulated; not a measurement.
{"material": "amorphous Si₄₀Al₃₀P₃₀ oxide", "nominal_atomic_percent": {"Al": 10.0, "O": 66.67, "P": 10.0, "Si": 13.33}, "how_its_cells_were_made": "The learned potential PET-MAD-S 1.6 cooled 6 melts of about 100 atoms (starting temperature 3900 to 4400 K) at 87 to 96 K/ps, with its pressure corrected to DFT's, to 45% of their starting temperature, and then to 300 K in a few ps. VASP, in r²SCAN+rVV10 without spin, then relaxed each glass's atoms and volume at 0 K. Springs kept the hot anions from pairing. So fast a quench leaves more disorder than a real glass has, and the composition may really crystallise or unmix.", "cells": 6, "density": {"method": "The volume that VASP's r²SCAN+rVV10 gave after the learned potential's quench.", "known_error": "It was 4% from the measured density (root mean square) in 45 oxide glasses and dense films.", "g_per_cm3": 2.47}, "thermal_conductivity": {"method": "Calculated by the harmonic theory of Allen and Feldman, in r²SCAN+rVV10 without spin, by our plane-wave PAW DFT code. That relaxed each cell's atoms again at its volume, to 0.003 eV/Å, and found its force constants by perturbation theory, at 500 eV and Γ. They were interpolated to 4×4×4 wavevectors, with the long-ranged forces of the Born charges. A mode's diffusivity sums its couplings to the others by the heat flux, and we gave that sum's delta function a Gaussian's standard deviation of 1.5 to 1.6 meV, which is four spacings of the lower half of the modes. The modes have Bose–Einstein statistics, and the structure is frozen at every temperature. Anharmonicity, the long free paths of sound waves, any electrons' heat and a film's interfaces are left out.", "known_error": "It usually reads low, and it failed its check on films. For about 55 bulk oxide glasses at room temperature, it gave a median 0.8 of the measured value, and 0.65 to 1.1 for eight in ten. About a quarter of those were measured as diffusivities, which we multiplied by our own heat capacities. For 19 oxide and nitride films the median was 0.8 too, but that range was 0.5 to 1.6, and it predicted the changes between one laboratory's films no better than assuming none. In–Zn and In–Ga–Zn oxides read 0.45 to 0.75, and no oxide of Hf or Zr could be checked. Other temperatures are nearly unchecked, and the cold values can be much lower still, as Si₃N₄'s was at 100 K.", "numerical_tests": "In tests on three to fourteen oxide cells each, other k-points, a higher cutoff or HSE06 moved the value at 300 K by under 2%. Twice the atoms moved Al₂O₃'s by 2%, and SiO₂'s by −1 ± 8%. VASP's force constants, with our own sum, agreed within 3% in two cells.", "cautions": ["Some of these results are doubtful; see the notes after them."], "at_300_k_w_per_m_k": 0.892, "its_standard_error_over_the_cells": 0.02, "by_cell_at_300_k_w_per_m_k": {"1": 0.87, "2": 0.952, "3": 0.867, "4": 0.854, "5": 0.841, "6": 0.968}, "thermal_diffusivity_at_300_k_mm2_per_s": 0.488, "by_temperature_w_per_m_k": {"100 K": 0.455, "150 K": 0.624, "200 K": 0.742, "250 K": 0.827, "300 K": 0.892, "400 K": 0.982, "500 K": 1.04, "600 K": 1.08}, "notes_on_the_results": {"cautions": ["In cell 1, some interpolated modes away from Γ are imaginary, and are left out."]}}, "minimum_thermal_conductivity": {"method": "Cahill and Pohl's formula, for comparison, with the speeds of sound from Voigt's averages of VASP's r²SCAN+rVV10 elastic constants. For those a learned potential proposed how the ions follow a strain.", "known_error": "For about 75 oxides and nitrides, the value at 300 K was a median 1.0 times the measured one, and 0.7 to 1.6 for eight in ten. Such cells' Young's moduli average about a fifth under the measured ones, so the speeds are probably a tenth low.", "longitudinal_and_transverse_speeds_km_per_s": [5.89, 3.5], "at_300_k_w_per_m_k": 1.1, "at_high_temperature_w_per_m_k": 1.3}, "thermodynamics": {"method": "Our harmonic sums over the same r²SCAN+rVV10 modes of our DFT code, at constant volume.", "known_error": "They weren't checked against measurements. They leave out anharmonicity, expansion, the glass transition and the configurational entropy.", "heat_capacity_j_per_g_k": {"100 K": 0.266, "150 K": 0.416, "200 K": 0.544, "250 K": 0.651, "300 K": 0.74, "400 K": 0.876, "500 K": 0.969, "600 K": 1.03}, "vibrational_entropy_at_300_k_j_per_k_and_mole_of_atoms": 14.4, "zero_point_energy_mev_per_atom": 103.0}, "vibrations": {"method": "Our sums over the same harmonic r²SCAN+rVV10 modes and Allen–Feldman diffusivities of our DFT code, with the cells pooled. A participation ratio is 1 where all atoms share a mode's energy equally.", "known_error": "They weren't checked against measurements. In four cells of various glasses, VASP's wavenumbers agreed within about 5 cm⁻¹ (root mean square). So small a cell describes the lowest band poorly, and overstates a localised mode's participation ratio.", "columns": ["per cent of the modes", "their mean diffusivity in mm²/s", "per cent of the conductivity at 300 K", "their mean participation ratio at Γ", "per cent of the infrared intensity at Γ, by the Born charges of every cell"], "by_wavenumber_per_cm": {"0 to 100": [6.3, 0.887, 19.0, 0.47, 0.1], "100 to 200": [11.8, 0.75, 29.0, 0.51, 0.5], "200 to 300": [11.7, 0.549, 19.6, 0.47, 1.5], "300 to 400": [12.5, 0.397, 13.4, 0.44, 5.0], "400 to 500": [11.4, 0.279, 7.6, 0.42, 10.9], "500 to 600": [7.3, 0.272, 3.9, 0.39, 5.4], "600 to 700": [6.5, 0.299, 3.1, 0.36, 4.8], "700 to 800": [7.7, 0.221, 2.2, 0.28, 6.4], "800 to 900": [3.3, 0.098, 0.4, 0.16, 3.6], "900 to 1000": [2.4, 0.078, 0.1, 0.06, 9.7], "1000 to 1100": [6.8, 0.163, 0.6, 0.17, 28.2], "1100 to 1200": [8.3, 0.24, 0.8, 0.22, 17.7], "1200 to 1300": [3.2, 0.248, 0.3, 0.15, 5.4], "1300 to 1400": [0.7, 0.045, 0.0, 0.03, 1.0]}}, "dielectric_response": {"method": "Perturbation theory in r²SCAN+rVV10 by our DFT code, on a shifted 2×2×2 mesh, with the ions' part from the harmonic modes at Γ. One soft mode can dominate that part in a cell, so these are medians over every cell.", "known_error": "These weren't themselves checked against measurements. In 356 oxide cells both constants were a median 2% above those of a method in VASP, whose static constant erred by about 25% against measured oxides. That one was 1.6 to 1.8 times too high for five of nine films with much La or Zr, and only 0.4 to 0.6 of the four highest measured constants, those of Nb₂O₅, SrTa₂O₆, LaLuO₃ and a bismuth borate.", "electronic_dielectric_constant": 2.29, "static_dielectric_constant": 4.53, "mean_born_charges_e": {"Al": 2.79, "O": -1.59, "P": 3.53, "Si": 3.26}}, "run_times": ["r²SCAN+rVV10 relaxation, perturbation theory with a field and Allen–Feldman sums in our DFT code, 6 runs (99 to 102 atoms): 353 to 432 s each on 16 vCPUs (AMD EPYC)."]}